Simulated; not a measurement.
{"formula": "La2Si2O7", "space_group": "P1", "property": "relaxed structure and formation energy", "method": {"name": "r²SCAN", "program": "dft", "known_error": "On oxides and halides in our tests, it missed measured formation enthalpies by 0.07 eV per atom and volumes by 1% on average. Its competing phases and elements may have used one too. Put on one zero, their energies agreed within 0.13 meV per atom in nine of ten, but about one magnetic run in fifty ended in another state."}, "notes": ["A learned potential took the relaxation's first steps, and DFT finished it. No distortion of lower symmetry was looked for, except any that an order of spins or orbitals brings, so the crystal may be unstable against one.", "The hull is built from a list of measured and predicted phases of these elements, in the same method. Most of those were relaxed by a learned potential and then loosely by DFT, which in a few left the potential's cell as it was.", "A label such as La1 counts that element's sites, in the structure's order.", "The formation energy is relative to double hcp La, diamond Si and O₂ molecules.", "The gap in r²SCAN is typically 20 to 30% too narrow, by our tests."], "structure": {"cell": {"a": 6.768, "b": 6.952, "c": 6.988, "alpha": 63.68, "beta": 88.03, "gamma": 88.82}, "sites": [["La", "1a", 0, 0, 0], ["La", "1a", 0.0624, 0.5271, 0.481], ["La", "1a", 0.3081, 0.003, 0.4921], ["La", "1a", 0.5745, 0.4412, 0.8538], ["Si", "1a", 0.1111, 0.4818, 0.9661], ["Si", "1a", 0.4614, 0.8725, 0.0539], ["Si", "1a", 0.5766, 0.4371, 0.3561], ["Si", "1a", 0.8082, 0.0183, 0.497], ["O", "1a", 0.0267, 0.6077, 0.0987], ["O", "1a", 0.2397, 0.6227, 0.7421], ["O", "1a", 0.2565, 0.2794, 0.0967], ["O", "1a", 0.3138, 0.9631, 0.857], ["O", "1a", 0.3205, 0.8202, 0.2652], ["O", "1a", 0.3667, 0.3552, 0.4779], ["O", "1a", 0.5556, 0.6257, 0.107], ["O", "1a", 0.6385, 0.0407, 0.01], ["O", "1a", 0.6437, 0.8488, 0.6441], ["O", "1a", 0.6755, 0.2317, 0.3233], ["O", "1a", 0.7085, 0.5079, 0.4982], ["O", "1a", 0.9316, 0.3906, 0.874], ["O", "1a", 0.9541, 0.9165, 0.3747], ["O", "1a", 0.9636, 0.1155, 0.6073]], "relaxed_in": "r²SCAN", "before_relaxation": {"source": "a guess, made by putting other elements into another crystal's structure, and relaxing or resizing it with learned potentials", "space_group": "P1", "cell": {"a": 6.769, "b": 6.934, "c": 6.973, "alpha": 64.03, "beta": 87.77, "gamma": 88.71}, "sites": [["La", "1a", 0, 0, 0], ["La", "1a", 0.0585, 0.5255, 0.4766], ["La", "1a", 0.3062, 0.0005, 0.4903], ["La", "1a", 0.5727, 0.4405, 0.8493], ["Si", "1a", 0.1084, 0.482, 0.9609], ["Si", "1a", 0.4606, 0.8705, 0.0505], ["Si", "1a", 0.5742, 0.4366, 0.3529], ["Si", "1a", 0.8071, 0.0184, 0.498], ["O", "1a", 0.0246, 0.6083, 0.0942], ["O", "1a", 0.2389, 0.6213, 0.7382], ["O", "1a", 0.2498, 0.2766, 0.0917], ["O", "1a", 0.3132, 0.9604, 0.8542], ["O", "1a", 0.3187, 0.8191, 0.2616], ["O", "1a", 0.3644, 0.3531, 0.4748], ["O", "1a", 0.5537, 0.6228, 0.1038], ["O", "1a", 0.6373, 0.0389, 0.0072], ["O", "1a", 0.6423, 0.8495, 0.6444], ["O", "1a", 0.6763, 0.2305, 0.3229], ["O", "1a", 0.7044, 0.5124, 0.4923], ["O", "1a", 0.9284, 0.3923, 0.8677], ["O", "1a", 0.9532, 0.9159, 0.3753], ["O", "1a", 0.962, 0.1175, 0.6071]]}}, "values": {"formation_energy_eV_per_atom": -3.472, "energy_above_hull_meV_per_atom": 18, "cohesive_energy_eV_per_atom": 6.84, "band_gap_eV": 4.99, "gap_is_direct": false, "least_direct_gap_eV": 5.01, "density_g_per_cm3": 5.03, "volume_Å3_per_atom": 13.39, "magnetic_order": "none", "dimensions_of_bonding": 3, "is_polar": true, "nearest_neighbours_Å": {"Si–O": 1.59, "La–O": 2.36}, "neighbours": {"La1": "8 O at 2.37 to 2.94 Å", "La2": "8 O at 2.36 to 2.69 Å", "La3": "9 O at 2.43 to 2.90 Å", "La4": "9 O (7 at 2.44 to 2.63 and 2 at 3.04 to 3.30 Å) and 1 Si at 3.24 Å [1 more O at 3.79 Å]", "Si1, Si2, Si3 and Si4": "4 O at 1.59 to 1.70 Å [SiO₄ tetrahedron, angles 101 to 120°]", "O1, O4, O8, O9 and O11": "1 Si at 1.59 to 1.62 Å and 2 La at 2.37 to 2.59 Å", "O2, O5, O12, O13 and O14": "1 Si at 1.63 to 1.66 Å and 3 La at 2.43 to 2.80 Å", "O3": "1 Si at 1.63 Å and 3 La (1 at 2.60, 1 at 2.63 and 1 at 2.94 Å)", "O6": "1 Si at 1.61 Å and 3 La (1 at 2.36, 1 at 2.45 and 1 at 3.30 Å)", "O7": "2 Si at 1.66 and 1.70 Å (121° apart) and 1 La at 2.60 Å", "O10": "2 Si at 1.67 and 1.70 Å (129° apart) and 2 La at 2.90 and 3.04 Å"}, "shortest_distances_of_other_pairs_Å": {"Si–Si": 2.93, "La–Si": 3.22, "La–La": 3.54}, "lowest_mixture_of_other_formulas": [{"formula": "La2SiO5", "space_group": "P2_1/c", "share_of_atoms": 0.727, "formation_energy_eV_per_atom": -3.604, "structure_is_from": "the Materials Project"}, {"formula": "SiO2", "space_group": "P3_221", "share_of_atoms": 0.273, "formation_energy_eV_per_atom": -3.021, "structure_is_from": "the Materials Project"}], "energy_above_that_mixture_meV_per_atom": -27}, "measured": ["Measured on La2Si2O7 (monoclinic, P21/c): density 4.85 g/cm³.", "Measured on La2Si2O7 (P-1): volume 13.17 Å³/atom (diffraction)."], "notes_on_the_results": {"notes": ["Through its 8 to 9 O, each La shares faces with 0 to 2 La, edges with 3 to 5 La and 1 to 3 Si, and corners with 0 to 2 La and 4 to 6 Si. Through its 4 O, each Si shares edges with 1 to 3 La, and corners with 2 to 6 La and 0 to 2 Si (Si–O–Si 121 to 129°).", "The crystal lies 18 meV per atom above another structure of this formula, in space group P4_1. That structure has a formation energy of −3.490 eV per atom and 13.3 Å³ per atom, and is listed with 88 atoms in its primitive cell. On its own mesh of k-points, that structure's gap is 5.4 eV in r²SCAN. The Materials Project or the COD lists a sample in that space group.", "The relaxed crystal is itself among the listed phases, one built by analogy with a form of La₂Ge₂O₇.", "No moments survive from a start with parallel spins.", "The band gap is indirect, from the zone-boundary point k = (0.5, 0.5, 0) to the zone-boundary point k = (0.5, 0, 0). The least direct gap lies at the zone-boundary point k = (0.5, 0, 0). Here k is in the reciprocal axes of the conventional cell."]}, "run_times": {"relaxation_and_ground_state": ["The learned potential PET-MAD, first guess at the structure, which DFT may not use (22 atoms): 16 s on 4 vCPUs (AMD EPYC).", "r²SCAN single point, 2 runs (22 atoms): 11 s (36 k-points, spin-polarised) and 22 s (150 k-points) on 16 vCPUs (AMD EPYC).", "r²SCAN relaxation (22 atoms, 36 k-points, 6 steps): 14 s on 16 vCPUs (AMD EPYC).", "r²SCAN single point with band energies, 3 runs (22 atoms, 36 k-points): from 10 s (bands at 15 k-points) to 25 s (bands at 126 k-points) on 16 vCPUs (AMD EPYC), summing to 48 s.", "Together these used 26 vCPU-minutes."]}}